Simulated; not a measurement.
{"formula": "C5H8S2", "space_group": "P2_1/c", "property": "spin–orbit splittings at the band edges", "method": {"name": "r²SCAN with spin–orbit coupling", "program": "dft", "known_error": "In our tests on 11 semiconductors with no atom heavier than tellurium, r²SCAN's split-off energies were typically 5% under the measured ones (in Carrier and Wei, arXiv:cond-mat/0403409), while its gaps are usually too narrow, and its spin splittings have had only one test against measurement (Sakano et al., arXiv:1205.3005)."}, "notes": ["The bands, and so the gap, were made self-consistent with spin–orbit coupling, with no atom moved.", "The crystal has an inversion, which with time reversal keeps every level twofold, so no band's spins are split.", "Coordinates of k are in the reciprocal axes of the conventional cell.", "The remaining notes are on the crystal's structure and ground state.", "In a crystal of molecules, the gap in r²SCAN+rVV10 was typically 35 to 45% narrower than by G₀W₀ in our tests."], "structure": {"cell": {"a": 5.697, "b": 18.897, "c": 5.673, "beta": 108.62}, "sites": [["C", "4e", 0.0239, 0.1185, 0.2161], ["C", "4e", 0.036, 0.6511, 0.5438], ["C", "4e", 0.1505, 0.046, 0.2756], ["C", "4e", 0.2141, 0.1595, 0.4266], ["C", "4e", 0.2403, 0.6254, 0.2711], ["H", "4e", 0.0291, 0.0017, 0.2806], ["H", "4e", 0.1054, 0.1851, 0.9243], ["H", "4e", 0.0986, 0.612, 0.6924], ["H", "4e", 0.1376, 0.1944, 0.5365], ["H", "4e", 0.2595, 0.6394, 0.092], ["H", "4e", 0.2629, 0.0328, 0.1576], ["H", "4e", 0.3551, 0.5793, 0.3497], ["H", "4e", 0.351, 0.1882, 0.3658], ["S", "4e", 0.3039, 0.6975, 0.502], ["S", "4e", 0.3445, 0.0769, 0.5847]], "relaxed_in": "r²SCAN+rVV10", "starting_structure": "a measured one from the Crystallography Open Database"}, "values": {"r²SCAN_gap_without_the_coupling_eV": 3.84, "r²SCAN_gap_with_the_coupling_eV": 3.84, "valence_top_at": "near k = (0.33, 0, −0.58)", "conduction_bottom_at": "near k = (0.12, 0, −0.19)", "valence_spin_splitting_meV": 0, "valence_spin_splitting_coefficient_α_eV_Å": 0, "conduction_spin_splitting_meV": 0, "conduction_spin_splitting_coefficient_α_eV_Å": 0}, "ground_state": {"method": "r²SCAN+rVV10", "program": "dft", "energy_above_hull_meV_per_atom": 181, "magnetic_order": "none"}, "notes_on_the_results": {"notes": ["Without the coupling, neither edge is a threefold level that lies clear of the other bands, so no split-off energy is given.", "The remaining notes are on the crystal's structure and ground state.", "Its volume ends 5% smaller than in the measured structure from which it began. The calculation leaves out thermal and zero-point expansion."]}, "run_times": {"this_property": ["r²SCAN single point, 2 runs (60 atoms): 6 s (16 k-points) and 14 s (84 k-points) on 16 vCPUs (AMD EPYC).", "r²SCAN single point with band energies, 3 runs (60 atoms, 16 k-points): from 8 s (bands at 27 k-points) to 13 s (bands at 60 k-points) on 16 vCPUs (AMD EPYC), summing to 33 s.", "r²SCAN+SOC single point with band energies (60 atoms, 16 k-points, with a search for the band edges over many further k-points): 26 s on 16 vCPUs (AMD EPYC).", "Together these used 21 vCPU-minutes."]}}